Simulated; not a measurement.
{"formula": "YVFe4", "space_group": "F-43m", "property": "magnetic moments under pressure", "method": {"name": "r²SCAN, from cells of slightly less and more volume with the shape and atoms relaxed, at 0 K", "program": "dft", "known_error": "In our tests of r²SCAN on three strongly magnetic metals, the net moment's fall with pressure was within 12% of the measured one in two of them, but three times too small in YFe₂, and in 29 crystals whose d ln m/d ln V was 1 or more, another meta-GGA found no magnetic order in half, and typically differed by a factor of two in the rest."}, "notes": ["The remaining notes are on the crystal's structure and ground state.", "r²SCAN puts the magnetic metals Cr, Fe and Co too low in energy beside many of their compounds, so one that has been made can seem unstable, most of all where that element is among its competing phases.", "r²SCAN can give a metal moments that are too large, or that the real one lacks, and can choose the wrong order."], "structure": {"cell": {"a": 7.087}, "sites": [["Y", "4a", 0, 0, 0], ["V", "4c", 0.25, 0.25, 0.25], ["Fe", "16e", 0.6242, 0.6242, 0.6242]], "relaxed_in": "r²SCAN", "starting_structure": "a calculated one from the Alexandria database"}, "values": {"log_moment_slope_with_log_volume": 0.79, "hydrostatic_bulk_modulus_GPa": 117}, "ground_state": {"method": "r²SCAN", "program": "dft", "energy_above_hull_meV_per_atom": 115, "magnetic_order": "ferrimagnetic"}, "notes_on_the_results": {"notes": ["With 2% less and more volume (steps of 0.02 in ln V), and the shape and atoms relaxed, in the same magnetic order, the pressure changes by +2.48 and −2.21 GPa, which is a bulk modulus of 117 GPa.", "The integral of the spin density's size, which is 2.48 μB per atom, changes by −1.58% when squeezed and by +1.57% when stretched, so d ln m/d ln V is 0.79. The net moment changes by −0.048 and +0.079 μB per formula unit."]}, "run_times": {"this_property": ["r²SCAN relaxation in a fixed cell, 3 runs (6 atoms, 1,024 k-points, spin-polarised): from 9 s (2 steps) to 16 s (1 step) on 16 vCPUs (Intel Xeon), summing to 39 s."]}}